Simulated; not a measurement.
{"title": "A matched pair for the selective deposition of Ru: Ru(dmpd)₂, with no inhibitor, on Pt(111) and on SiO₂", "precursor": "Ru(dmpd)₂ [bis(2,4-dimethylpentadienyl)ruthenium]", "co-reactant": "H₂ [hydrogen]", "series": ["Selective deposition: Ru(dmpd)₂ [bis(2,4-dimethylpentadienyl)ruthenium], with no inhibitor, on two surfaces. The first is each member in turn, and the second is amorphous SiO₂ with 4.1 OH per nm²", "Selective deposition: each precursor, with no inhibitor, on two surfaces. The first is bare Pt(111), and the second is amorphous SiO₂ with 4.1 OH per nm²"], "method": "Plane-wave PAW DFT, on periodic slabs. Learned potentials quenched any glass and proposed the poses and paths, and r²SCAN+rVV10 refined the lowest, so it gives the structures, bond lengths and charges. The other functionals' energies are single points on those structures, with hybrids only where the slab has a gap. A lower pose or path may exist, and only a few sorts of first reaction were searched.", "known_errors": "Such calculations failed our test of whether they predict a measured selectivity. A kinetic rule, which we fixed beforehand, turned their energies into a call of growth on one surface, on the other, or with no selectivity. It was right for 22 of 50 published cases (44%), where always saying “no selectivity” is right for 25. Of the 25 selective cases it got 6 and had 3 backwards, and it called 9 of the other 25 selective. Where all the functionals agreed it was right for 19 of 38. On 24 further cases it got 11, as does that same guess. This tests the slabs, the energies and that rule together, and says nothing of any one energy's accuracy. The simpler comparisons of rates that are given here weren't tested themselves, and neither they nor the methods' agreement should be read as a forecast of whether or where a film grows. Each surface is one small, ideal patch, which is taken to stay as it is. A rate is that of the most reactive site that was found, however scarce, so a face with few such sites can seem as reactive as one with many. Steps, grain boundaries, dirt, later reactions, the precursor's decomposition in the gas and the growth of nuclei are left out, so a ratio of first steps' rates isn't a film's selectivity. This method's transition states missed our check against measurements: r²SCAN+rVV10 put 18 of 19, mostly of small molecules on silicon and metals, lower against the gas than experiments do, and was off by 0.38 eV on average (76% of their mean size, or 3.7 decades in a rate at 250 °C), and rev-vdW-DF2 by 0.30 eV (59%). A second check judged r²SCAN+rVV10's mean errors by pass marks that we fixed beforehand. Its measurements are mostly of small molecules, and its desorptions mostly of weakly bound ones, near 200 K. The 55 free-energy barriers to desorption from metals were 22% off, mostly too high, which passes, but is no better than guessing one value for all (rev-vdW-DF2 was 30% off, mostly too low, and misses). Without Au and Ag r²SCAN+rVV10's error is 32%, which would miss. The 31 on bare oxides and graphite were 18% off, which passes (rev-vdW-DF2 was 29% off, and misses). The 20 prefactors of desorption were 1.5 decades off, mostly too high, which only just passes, but is no better than guessing one value for all. The 16 free-energy barriers to a first reaction on metals were 26% off, mostly too low, which misses (rev-vdW-DF2 was 26% off, mostly too low, and misses). The 14 free-energy barriers to a layer's decomposition on metals were 51% off, mostly too high, which misses, and is no better than guessing one value for all (rev-vdW-DF2 was 50% off, and misses). The worst was four times too high, in a perfect layer that left its fragments no free site, and 3 more layers gave no value. The 10 chances that a precursor reacts at a collision were 4.2 decades off, too high in 8, which misses, and is no better than guessing one value for all (rev-vdW-DF2 was 4.0 decades off, too high in 8, and misses). About half of those references are our estimates from the dose that saturates a face, whereas the calculation is for its best site. The 12 chances that H₂ or CH₄ reacts at a collision with a metal were 1.6 decades off, too high in 12, which passes (rev-vdW-DF2 was 1.0 decades off, too high in 10, and passes). The 43 full layers' densities were 27% off, which misses. On metals the outcome was right for 42 of 43 molecules that react on heating, and 18 of 27 that leave whole, which misses. Another 5 of its slowest cases hadn't ended. No rate was checked for a precursor of Mo, Ru or Hf, on a native oxide, or for any precursor on a layer. The SiO₂ slab isn't in its lowest form. The values here count from the slab as it was prepared, unless they say otherwise.", "definitions": "Energies are electronic ones, in eV, with no zero-point term. A binding energy, a top and a reaction energy count from the surface and the molecule apart, and are negative where they lie lower. A reaction's top is its highest saddle, or what stands in for one, and its products may lie higher still. Its barrier is that top above the whole molecule's bound state, as it's given. No barrier was searched between that state and the gas or a path's start, so the desorption barrier is taken as the binding's size. A reaction's values are those of the site where its path was followed, and its product may lie lower at another. A table of the fastest reaction's rates takes each method's own fastest at each temperature. A star marks what is bound to the surface, and ·H a molecule or ligand that has taken up a hydrogen.", "rates": {"about": "Rates are by transition-state theory, from each named method's energies on r²SCAN+rVV10's structures, with a value for each temperature. The spread is the range of the methods' logarithms. rev-vdW-DF2 and optB88-vdW are close kin, so their agreement shows little. Gases are ideal, with their translation, rigid rotation, symmetry number and spin. Calculated vibrations are r²SCAN+rVV10's harmonic ones, of the whole molecule and of the surface's light atoms that it engages. A small imaginary one counts as real, and any under 50 cm⁻¹ is raised to that. Estimated vibrations come from a rule of ours, which turns a gas's rigid motions into soft vibrations and is fitted to calculated ones, so their prefactors are only typical ones. On 919 calculated states, most of them outside that fit, it misses the free energy's thermal part by 12% on average (about 13-fold in a rate at 280 °C), and by far more with bulky ligands, so it's shifted to match a like calculated state where there is one. Every site is taken to cover 0.2 nm², to match the calculated one, to ignore its neighbours and to trap each molecule that strikes it while it's empty. Desorption follows from that by detailed balance. “At once” marks a constant over kT/h, about 10¹³ s⁻¹, where this theory fails and no spread is given. A reaction's rate is how fast an unreacted site is converted for good, if that were its only reaction. A product can fall back until its by-product leaves, or until a further step uses it up, which is assumed to take a second. Only the time that a site spends unreacted is counted, so a rate can exceed that step's. A reaction with no barrier, whose product lies below the bound molecule, is taken straight from the gas, with no wait as that molecule, so its rate is an upper limit. An H atom that splits off an arriving molecule on a metal is assumed not to return. The rate includes the wait for a molecule, so it can't exceed the collisions, and methods that all reach that limit may still differ on the barrier. Tunnelling, other conformers and a weakly bound molecule's free gliding are left out, so the spread isn't the whole error. These are single steps on an ideal face, and not rates of growth.", "celsius": [150, 250, 350], "pressures_Pa": {"precursor": 10, "co-reactant": 100}}, "surfaces": {"Pt(111)": {"is": "bare Pt(111)", "work_function_eV": {"r²SCAN+rVV10": 5.82}}, "SiO₂": {"is": "amorphous SiO₂ with 4.1 OH per nm²", "note": "This is one patch of 1.5 nm² of one glass, whose sites differ from each other and from other patches'. It has strained small rings, and hollows about 5 Å deep.", "slab's_band_edges_from_the_vacuum_eV": {"r²SCAN+rVV10": {"highest_filled": -8.15, "lowest_empty": -1.93}, "HSE06-D3(BJ)": {"highest_filled": -9.09, "lowest_empty": -1.75}}}}, "precursor_on_the_clean_surfaces": {"Pt(111)": {"cell": "1.07 nm², 64 atoms before the gas, 3×3 k-points and 570 eV", "doubts": ["Some of these results are doubtful; see the notes after them."], "whole_molecule": {"held_by": "5 bonds between its C and the face's Pt and 3 bonds between its Ru and the face's Pt", "shortest_distances_Å": {"its C to the face's Pt": 2.08, "its Ru to the face's Pt": 2.6}, "its_most_stretched_bond": "Ru–C, by 92%", "bader_charge_of_the_bound_molecule_e": 0.37, "binding_energy_eV": {"r²SCAN+rVV10": -3.07, "rev-vdW-DF2": -2.3, "optB88-vdW": -2.37, "spread": "0.77 eV (25%)"}, "vibrations": "calculated"}, "fastest_reaction_by_r²SCAN+rVV10_at_250_C": {"equation": "Ru(dmpd)₂ → C₁₄H₂₁Ru* + H*, by C–H scission", "doubts": ["Some of these results are doubtful; see the notes after them."], "sort": "scission of one of its C–H bonds", "lengths_at_its_top_Å": {"C–H, parting": 1.52}, "bader_charge_of_the_gas's_atoms_at_its_end_e": 0.34, "vibrations": "calculated", "log10_prefactor_per_second_at_250_C": 13.8, "notes_on_the_results": {"doubts": ["By r²SCAN+rVV10 at 250 °C its H could return within a second, so its rate holds only if that H is carried off."]}}, "other_reactions": [{"equation": "Ru(dmpd)₂ → Ru(dmpd)* + dmpd*", "doubts": ["Some of these results are doubtful; see the notes after them."], "notes_on_the_results": {"doubts": ["Its saddle is DFT's version of a proposed path's top, and wasn't joined to the reactants and the product, so a higher one may lie on the way.", "On its path the molecule comes near its periodic image, so the values include that contact."]}}], "notes_on_the_results": {"doubts": ["The bound molecule has a bond far longer than in the gas (Ru–C, by 92%), so it's only loosely called whole. Its binding, and the barriers that count from it, are those of a molecule that has already opened or partly come apart.", "The program warned of the electronic state or energy of the bound molecule (unconfirmed nonmagnetic state)."]}}, "SiO₂": {"cell": "1.45 nm², 101 atoms before the gas, 1×1 k-points and 540 eV", "whole_molecule": {"held_by": "no bond or hydrogen bond, going by distances", "shortest_distances_Å": {"its Ru to the face's H": 2.83}, "bader_charge_of_the_bound_molecule_e": 0.08, "binding_energy_eV": {"r²SCAN+rVV10": -1.28, "rev-vdW-DF2": -1.14, "optB88-vdW": -1.51, "HSE06-D3(BJ)": -1.37, "ωB97M-V": -1.39, "spread": "0.37 eV (29%)"}, "vibrations": "calculated", "desorption": {"log10_prefactor_per_second_at_250_C": 18.0, "log10_rate_constant_per_second": {"r²SCAN+rVV10": [4.3, 6.9, 8.7], "rev-vdW-DF2": [5.9, 8.2, 9.8], "optB88-vdW": [1.6, 4.7, 6.8], "HSE06-D3(BJ)": [3.2, 6.0, 7.9], "ωB97M-V": [2.9, 5.8, 7.8], "spread": [4.3, 3.5, 3.0]}}}, "fastest_reaction_by_r²SCAN+rVV10_at_250_C": {"equation": "O–H* + Ru(dmpd)₂ → O–Ru(dmpd)* + Hdmpd", "doubts": ["Its top is the highest structure on the lowest way through all that DFT's search calculated, and may be no true saddle.", "Some of these results are doubtful; see the notes after them."], "sort": "exchange of its dmpd with the face's O–H", "lengths_at_its_top_Å": {"O–H, parting": 1.35, "H–C, forming": 1.41, "Ru–O, forming": 3.38}, "reaction_energy_with_the_by_product_in_the_gas_eV": {"r²SCAN+rVV10": 0.94, "rev-vdW-DF2": 0.92, "optB88-vdW": 0.64, "HSE06-D3(BJ)": 0.78, "ωB97M-V": 0.88, "spread": "0.30 eV (32%)"}, "desorption_barrier_of_the_by_product_eV": {"r²SCAN+rVV10": 1.68, "rev-vdW-DF2": 1.51, "optB88-vdW": 1.65, "HSE06-D3(BJ)": 1.41, "ωB97M-V": 1.55, "spread": "0.27 eV (16%)"}, "vibrations": "calculated", "log10_prefactor_per_second_at_250_C": 12.4, "notes_on_the_results": {"doubts": ["An approximate top stands in for its transition state, so its rate is rough.", "Its rate has the by-product leave before the product takes its settled form. If the two go together, the reaction may last more readily than its rate says, by up to 1.1 decades in r²SCAN+rVV10 at 250 °C."]}}}}, "co_reactant_on_the_clean_surface": {"Pt(111)": {"cell": "1.07 nm², 64 atoms before the gas, 3×3 k-points and 570 eV", "doubts": ["Some of these results are doubtful; see the notes after them."], "whole_molecule": {"held_by": "no bond or hydrogen bond, going by distances", "shortest_distances_Å": {"its H to the face's Pt": 2.55}, "bader_charge_of_the_bound_molecule_e": -0.01, "binding_energy_eV": {"r²SCAN+rVV10": -0.08, "rev-vdW-DF2": -0.05, "optB88-vdW": -0.07, "spread": "0.03 eV"}, "vibrations": "calculated", "desorption": {"log10_prefactor_per_second_at_250_C": 11.1, "log10_rate_constant_per_second": {"r²SCAN+rVV10": [11.1, 11.1, 11.1], "rev-vdW-DF2": [11.4, 11.4, 11.3], "optB88-vdW": [11.2, 11.2, 11.2], "spread": [0.3, 0.3, 0.2]}}}, "fastest_reaction_by_r²SCAN+rVV10_at_250_C": {"equation": "H₂ → H* + H* (one of its paths)", "doubts": ["Some of these results are doubtful; see the notes after them."], "sort": "a reaction in which its H–H bond parts", "bader_charge_of_the_gas's_atoms_at_its_end_e": -0.01, "reaction_energy_eV": {"r²SCAN+rVV10": -1.05, "rev-vdW-DF2": -0.78, "optB88-vdW": -0.69, "spread": "0.36 eV (34%)"}, "vibrations": "calculated", "notes_on_the_results": {"doubts": ["No barrier was found on the path to its product. By r²SCAN+rVV10 at 250 °C its H could return within a second, so its rate holds only if that H is carried off."]}}, "log10_rate_of_the_fastest_reaction_per_site_per_second": {"r²SCAN+rVV10": [6.3, 6.2, 6.2], "rev-vdW-DF2": [6.3, 6.2, 6.2], "optB88-vdW": [6.3, 6.2, 6.2], "spread": [0.0, 0.0, 0.0]}, "other_reactions": [{"equation": "H₂ → H* + H* (one of its paths)", "doubts": ["Some of these results are doubtful; see the notes after them."], "r²SCAN+rVV10": {"top_eV": -0.06, "reaction_energy_eV": -1.05}, "notes_on_the_results": {"doubts": ["Its saddle is very loose, or another motion's."]}}], "notes_on_the_results": {"doubts": ["The program warned of the electronic state or energy of the bound molecule (unconfirmed nonmagnetic state)."]}}}, "co_reactant_on_what_the_precursor_leaves_at_250_C": {"SiO₂": {"cell": "1.45 nm², 119 atoms before the gas, 1×1 k-points and 540 eV", "whole_molecule": {"held_by": "2 bonds between its H and the face's Ru", "shortest_distances_Å": {"its H to the face's Ru": 1.74}, "its_most_stretched_bond": "H–H, by 15%", "bader_charge_of_the_bound_molecule_e": -0.04, "binding_energy_eV": {"r²SCAN+rVV10": -0.6, "rev-vdW-DF2": -0.51, "optB88-vdW": -0.49, "HSE06-D3(BJ)": -0.58, "ωB97M-V": -0.62, "spread": "0.13 eV (22%)"}, "vibrations": "calculated", "desorption": {"log10_prefactor_per_second_at_250_C": 15.5, "log10_rate_constant_per_second": {"r²SCAN+rVV10": [9.6, 10.7, 11.5], "rev-vdW-DF2": [10.6, 11.5, 12.2], "optB88-vdW": [10.8, 11.7, 12.3], "HSE06-D3(BJ)": [9.9, 10.9, 11.7], "ωB97M-V": [9.4, 10.6, 11.4], "spread": [1.4, 1.1, 0.9]}}}, "fastest_reaction_by_r²SCAN+rVV10_at_250_C": {"equation": "Ru(dmpd)* + H₂ → RuH* + Hdmpd", "doubts": ["Some of these results are doubtful; see the notes after them."], "sort": "transfer of its hydrogen to the fragment's dmpd", "lengths_at_its_top_Å": {"H–H, parting": 1.56, "H–C, forming": 1.7, "Ru–H, forming": 1.62}, "barrier_eV": {"r²SCAN+rVV10": 0.36, "rev-vdW-DF2": 0.4, "optB88-vdW": 0.42, "HSE06-D3(BJ)": 0.39, "ωB97M-V": 0.42, "spread": "0.06 eV (17%)"}, "top_eV": {"r²SCAN+rVV10": -0.25, "rev-vdW-DF2": -0.12, "optB88-vdW": -0.07, "HSE06-D3(BJ)": -0.18, "ωB97M-V": -0.2, "spread": "0.18 eV (72%)"}, "reaction_energy_with_the_by_product_in_the_gas_eV": {"r²SCAN+rVV10": 2.47, "rev-vdW-DF2": 2.83, "optB88-vdW": 2.83, "HSE06-D3(BJ)": 2.21, "ωB97M-V": 2.01, "spread": "0.82 eV (33%)"}, "desorption_barrier_of_the_by_product_eV": {"r²SCAN+rVV10": 2.86, "rev-vdW-DF2": 3.07, "optB88-vdW": 3.05, "HSE06-D3(BJ)": 2.59, "ωB97M-V": 2.41, "spread": "0.66 eV (23%)"}, "vibrations": "calculated", "log10_prefactor_per_second_at_250_C": 13.2, "notes_on_the_results": {"doubts": ["By r²SCAN+rVV10 at 250 °C its product mostly falls back, so its rate rests on the assumed further step, and would be higher if that is quicker.", "The total spin changes on its way, and that crossing wasn't calculated."]}}, "log10_rate_of_the_fastest_reaction_per_site_per_second": {"r²SCAN+rVV10": [-6.2, -6.8, -7.3], "rev-vdW-DF2": [-8.1, -8.4, -8.6], "optB88-vdW": [-8.3, -8.6, -8.8], "HSE06-D3(BJ)": [-6.4, -7.0, -7.0], "ωB97M-V": [-6.1, -6.8, -5.5], "spread": [2.2, 1.8, 3.3]}, "other_reactions": [{"equation": "Ru(dmpd)* + H₂ → RuH(dmpd)* + H*, with that H on an atom that held the fragment", "r²SCAN+rVV10": {"top_eV": 0.13, "reaction_energy_eV": -0.13}, "notes_on_the_results": {"doubts": ["At 250 °C its product mostly falls back."]}}]}}, "comparison": {"about": "These are calculated steps on ideal slabs, and no forecast of whether or where a film grows, even where the methods agree. A rule that we built on such steps called 22 of 50 published cases of selective deposition rightly (44%), where always saying “no selectivity” gets 25. What follows comes from the same states as the rates above. The precursor's uptake is how often an empty site gains it for at least a second. Where the bound molecule stays that long, every collision is assumed to count, less any that a calculated saddle before that state turns back. Otherwise it's the collisions times the chance of its likeliest reaction that leaves its central atom there. It has a range where a product can fall back or carry that atom off, or where the whole molecule, if it ignored its neighbours, would fill most sites but leaves within a second, as the further step that uses that state up takes a second or no time. Where r²SCAN+rVV10 has a by-product leave within that second, its calculated exit is the further step, and gives no range.", "log10_of_the_precursor's_uptake_on_Pt(111)_over_that_on_SiO₂": {"r²SCAN+rVV10": [9.6, 7.4, 5.9], "rev-vdW-DF2": [9.4, 7.2, 5.8], "optB88-vdW": ["0.0 to 6.0", 4.5, 3.5], "spread": [9.6, 2.9, 2.4]}, "at_250_C": "By r²SCAN+rVV10, on Pt(111) the precursor binds by 3.1 eV and stays, and is assumed to be taken up at every collision, which is an upper limit, as any barrier on its way in is left out. On Pt(111) its bound state already has a bond far longer than in the gas, and so is partly reacted. On SiO₂ the precursor is taken up by reacting (O–H* + Ru(dmpd)₂ → O–Ru(dmpd)* + Hdmpd), at very roughly 10^-3 s⁻¹. On SiO₂ the top is approximate, so the rate is rough. On SiO₂ that reaction may have an easier way than the one that is given, so the rate may be too low. Its calculated uptake is at least tenfold faster on Pt(111) by all 3 methods."}, "run_times": {"about": "Measured hours of all the calculations that this pair draws on, most of which other records share. A card is a GPU.", "programs": ["dft", "dft", "PET-MAD-S 1.6.0", "dft-python", "simple-dftd3 1.7"], "r²SCAN+rVV10": {"core_hours": 1780.22, "card_hours": 0.18}, "rev-vdW-DF2": {"core_hours": 54.63}, "optB88-vdW": {"core_hours": 55.54}, "HSE06-D3(BJ)": {"core_hours": 15.56, "card_hours": 0.04}, "ωB97M-V": {"core_hours": 124.5, "card_hours": 0.11}, "searches, and other runs": {"core_hours": 247.36, "card_hours": 0.14}}}